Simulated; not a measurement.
{"formula": "C6H12N2O8", "space_group": "P2_1/c", "property": "relaxed structure and formation energy", "method": {"name": "r²SCAN+rVV10", "program": "dft", "known_error": "On molecular and organic crystals with hydrogen in our tests, none with a Hubbard U, it put 14 formation energies 0.1 eV per atom below their measured enthalpies, and made volumes 5% too small, on average. Its competing phases and elements may have used any of our builds. Put on one zero, their energies agreed within 0.13 meV per atom in nine of ten, but about one magnetic run in fifty ended in another state."}, "notes": ["The hull is built from a list of measured and predicted phases of these elements, in the same method. Most of those were relaxed by a learned potential and then loosely by DFT, which in a few left the potential's cell as it was.", "The formation energy leaves out zero-point energy, which matters with so much hydrogen, and in our tests those of compounds rich in N–H bonds lay 0.06 to 0.19 eV per atom below their measured enthalpies.", "The cohesive energy is relative to free atoms, and not to free molecules.", "An organic compound can lie far above the hull and still keep, since its bonds change only over high barriers.", "The groups are judged by their atoms' distances, and leave out bonds to metals.", "A label such as C1 counts that element's sites, in the structure's order.", "The formation energy is relative to graphite, H₂ molecules, O₂ molecules and N₂ molecules.", "In a crystal of molecules, the gap in r²SCAN+rVV10 was typically 35 to 45% narrower than by G₀W₀ in our tests."], "structure": {"cell": {"a": 4.835, "b": 9.661, "c": 11.328, "beta": 108.46}, "sites": [["C", "4e", 0.0099, 0.0983, 0.2036], ["C", "4e", 0.2541, 0.1716, 0.1737], ["C", "4e", 0.3983, 0.5415, 0.0282], ["H", "4e", 0.0017, 0.7471, 0.4955], ["H", "4e", 0.1307, 0.5521, 0.1515], ["H", "4e", 0.1745, 0.1004, 0.9909], ["H", "4e", 0.296, 0.2282, 0.7196], ["H", "4e", 0.3596, 0.25, 0.5246], ["H", "4e", 0.4493, 0.1079, 0.2084], ["O", "4e", 0.0238, 0.1151, 0.3191], ["O", "4e", 0.1751, 0.5294, 0.3733], ["O", "4e", 0.3071, 0.0243, 0.605], ["O", "4e", 0.3396, 0.6642, 0.9953], ["N", "4e", 0.1911, 0.1921, 0.039]], "relaxed_in": "r²SCAN+rVV10", "before_relaxation": {"source": "a measured one from the Crystallography Open Database", "space_group": "P2_1/c", "cell": {"a": 4.934, "b": 9.955, "c": 11.326, "beta": 108.15}, "sites": [["C", "4e", 0.0026, 0.0986, 0.2004], ["C", "4e", 0.2338, 0.1799, 0.1706], ["C", "4e", 0.4029, 0.5412, 0.0287], ["H", "4e", 0.0086, 0.7471, 0.4997], ["H", "4e", 0.15, 0.5472, 0.1534], ["H", "4e", 0.1713, 0.1076, 0.9917], ["H", "4e", 0.2501, 0.2237, 0.7111], ["H", "4e", 0.3426, 0.2471, 0.5221], ["H", "4e", 0.431, 0.1261, 0.2082], ["O", "4e", 0.0105, 0.112, 0.3144], ["O", "4e", 0.1668, 0.5309, 0.3776], ["O", "4e", 0.3124, 0.0232, 0.606], ["O", "4e", 0.3542, 0.6605, 0.9998], ["N", "4e", 0.179, 0.1958, 0.0364]]}}, "values": {"formation_energy_eV_per_atom": -0.769, "energy_above_hull_meV_per_atom": 108, "cohesive_energy_eV_per_atom": 4.58, "band_gap_eV": 4.24, "gap_is_direct": false, "least_direct_gap_eV": 4.28, "density_g_per_cm3": 1.59, "volume_Å3_per_atom": 8.96, "magnetic_order": "none", "covalent_groups_of_non_metals_per_formula_unit": {"C2H6NO2": 2, "C2O4": 1}, "dimensions_of_bonding": 0, "is_polar": false, "nearest_neighbours_Å": {"H–N": 1.03, "C–H": 1.09, "H–O": 1.09, "C–O": 1.23}, "neighbours": {"C1 and C3": "2 O at 1.23 to 1.30 Å (125 to 126° apart) and 1 C at 1.50 to 1.55 Å", "C2": "2 H at 1.09 Å (109° apart), 1 N at 1.47 Å and 1 C at 1.50 Å (N–C–C 112°)", "H1 and H3": "1 N at 1.03 to 1.04 Å, facing 1 O at 1.83 to 1.85 Å (N–H···O 158 to 163°)", "H2": "2 O at 1.09 and 1.35 Å (175° apart)", "H4 and H6": "1 C at 1.09 Å", "H5": "1 N at 1.04 Å, facing 1 O at 1.75 Å (N–H···O 175°)", "O1": "1 H at 1.09 Å and 1 C at 1.30 Å", "O2 and O4": "1 C at 1.23 to 1.25 Å", "O3": "1 C at 1.26 Å and 1 H at 1.35 Å", "N": "3 H (1 at 1.03 and 2 at 1.04 Å) and 1 C at 1.47 Å"}, "lowest_mixture_of_other_formulas": [{"formula": "NH4HCO3", "space_group": "Pccn", "share_of_atoms": 0.714, "formation_energy_eV_per_atom": -0.965, "structure_is_from": "the Materials Project"}, {"formula": "C", "share_of_atoms": 0.125}, {"formula": "H2O", "space_group": "R-3", "share_of_atoms": 0.107, "formation_energy_eV_per_atom": -1.067, "structure_is_from": "the Materials Project"}, {"formula": "CO2", "space_group": "Pa-3", "share_of_atoms": 0.054, "formation_energy_eV_per_atom": -1.384, "structure_is_from": "the Materials Project"}], "energy_above_that_mixture_meV_per_atom": 108}, "measured": ["Measured at 300 K: a = 4.934 Å, b = 9.955 Å, c = 11.326 Å and β = 108.15° (Chitra and Choudhury, Acta Crystallographica B, 2007; COD 2102809). The relaxed volume is 5.0% smaller. In the measured cell, the relaxed fractional coordinates put every atom but H within 0.13 Å of its measured place, and every H within 0.23 Å. A measured place of H is often rough, above all where it was found with X-rays, which hardly see H and put it too near the atom that it is bonded to.", "Measured: volume 9.42 Å³/atom (300 K, diffraction).", "Measured: volume 9.44 Å³/atom (300 K, diffraction)."], "notes_on_the_results": {"notes": ["DFT reaches this structure both by itself and after a learned potential has taken the relaxation's first steps. No distortion of lower symmetry was looked for, except any that an order of spins or orbitals brings, so the crystal may be unstable against one.", "Its volume ends 5% smaller than in the measured structure from which it began. The calculation leaves out thermal and zero-point expansion.", "The strongest bonds, judged by their lengths, form separate C₆H₁₂O₈N₂ groups, and the shortest contact between those is H–O at 1.75 Å. Between atoms other than H it is O–N at 2.79 Å.", "Another structure of this formula, a measured one (COD 2014741) in space group P-1, made of separate C₂H₂O₄, C₄H₆O₂N₂ and H₂O groups, lies 11 meV per atom above the crystal.", "The relaxed crystal is itself among the listed phases, and the Materials Project or the COD lists a sample in its space group.", "No moments survive from a start with parallel spins.", "The band gap is indirect, from a point near k = (0.17, 0, −0.61) to the zone-boundary point k = (0.5, 0, 0). The least direct gap lies at a point near k = (0.36, 0, −0.67). Here k is in the reciprocal axes of the conventional cell."]}, "run_times": {"relaxation_and_ground_state": ["The learned potential PET-MAD, first guess at the structure, which DFT may not use (56 atoms): 23 s on 4 vCPUs (AMD EPYC).", "r²SCAN+rVV10 single point, 2 runs (56 atoms, 20 k-points, spin-polarised): 8 to 9 s each on 16 vCPUs.", "r²SCAN+rVV10 relaxation, 4 runs (56 atoms): from 14 s to 43 s (both of those: 12 k-points, 7 steps) on 16 vCPUs (Intel Xeon), summing to 97 s.", "r²SCAN+rVV10 single point with band energies, 3 runs (56 atoms, 20 k-points): from 9 s (bands at 10 k-points) to 20 s (bands at 36 k-points) on 16 vCPUs (Intel Xeon), summing to 44 s.", "Together these used 44 vCPU-minutes."]}}